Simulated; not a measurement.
{"formula": "LiCuVO4", "space_group": "Imma", "property": "dielectric response", "method": {"name": "r²SCAN finite displacements for the vibrations and the Born charges, by forces and Berry phases, and HSE06 perturbation theory for the electronic permittivity, at 0 K, in its magnetic order and averaged over that order's domains", "program": "dft", "known_error": "In our tests of this method on magnetic insulators in which HSE06 gave a value, most of them with a U, the electronic permittivity was typically 5% from the measured one (12 crystals, whose mean errors reached 10%), and the static one typically 7% (15, many measured at room temperature, whose mean errors reached 21%)."}, "notes": ["Perturbation theory here doesn't take r²SCAN with spin, so the electronic permittivity is HSE06's, on the same structure.", "The indices and the reflectance, at normal incidence, hold well below the gap and above the vibrations, and the polarisability is by Clausius and Mossotti's relation. A single permittivity is a mean over directions, and the single index and the reflectance follow from the mean electronic permittivity. The principal indices are listed lowest first, and the birefringence is their spread.", "Tensors have x along a and y in the plane of a and b, and a Born tensor is that of the atom at its site's listed position, with a row for each direction of the field. An element's sites are numbered in the structure's order.", "The listed frequencies are harmonic, at Γ and transverse, with each degenerate set given once. Stability away from Γ wasn't calculated.", "The remaining notes are on the crystal's structure and ground state.", "r²SCAN can choose the wrong magnetic order, or give one to a crystal that really has none."], "caution": "Some of these results are doubtful; see the notes after them.", "structure": {"cell": {"a": 5.638, "b": 5.739, "c": 8.764}, "sites": [["Li", "4c", 0.25, 0.25, 0.25], ["Cu", "4a", 0, 0, 0], ["V", "4e", 0, 0.25, 0.6164], ["O", "8h", 0, 0.0137, 0.7269], ["O", "8i", 0.2366, 0.25, -0.001]], "relaxed_in": "r²SCAN", "starting_structure": "a measured one from the Crystallography Open Database"}, "values": {"static_permittivity": 11.8, "electronic_permittivity": 4.23, "ionic_permittivity": 7.53, "refractive_index": 2.06, "principal_refractive_indices": [1.958, 2.037, 2.172], "birefringence": 0.214, "reflectance_below_the_gap": 0.12, "electronic_polarisability_Å3_per_formula_unit": 8.78, "static_permittivity_tensor": [[11.0, 0, 0], [0, 9.77, 0], [0, 0, 14.6]], "electronic_permittivity_tensor": [[4.72, 0, 0], [0, 4.15, 0], [0, 0, 3.83]], "born_charges_e": [{"site": "Li", "mean": 1.35, "tensor": [[1.01, 0, -0.15], [0, 1.66, 0], [-0.34, 0, 1.37]]}, {"site": "Cu", "mean": 2.14, "tensor": [[2.43, 0, 0], [0, 2.24, -0.67], [0, -0.66, 1.74]]}, {"site": "V", "mean": 3.89, "tensor": [[5.02, 0, 0], [0, 3.3, 0], [0, 0, 3.34]]}, {"site": "O1", "mean": -1.62, "tensor": [[-0.93, 0, 0], [0, -2.24, 0.92], [0, 1.03, -1.7]]}, {"site": "O2", "mean": -2.06, "tensor": [[-3.3, 0, 1.44], [0, -1.37, 0], [1.01, 0, -1.52]]}], "infrared_active_frequencies_cm-1": [108, 146, 174, 178, 238, 241, 245, 281, 298, 328, 330, 371, 394, 433, 449, 466, 631, 710, 875, 883], "permittivity_that_each_adds": [0.03, 1.83, 0.02, 0.08, 0.01, 0.4, 0.59, 0.79, 0.01, 1.17, 0.32, 0.02, 0.07, 0.0, 0.01, 0.34, 1.26, 0.23, 0.24, 0.11], "other_optical_frequencies_cm-1": [154, 161, 190, 191, 213, 234, 250, 301, 306, 344, 352, 410, 455, 499, 514, 602, 741, 851, 888], "highest_polar_longitudinal_frequency_cm-1": 963}, "measured": ["The measured static permittivity is about 7.4, along a, at 2 K and below, from quasi-static polarisation loops, on a single crystal (Grams et al., Scientific Reports, 2019). In this crystal's measurements, a, b and c should be those of about 5.66, 5.81 and 8.76 Å. They haven't been renamed to suit the calculated cell, which may name its axes otherwise, as may the papers.", "A static permittivity can change greatly with temperature where a phonon is soft.", "Measured: static permittivity 7.4 (single crystal, along a, 2 K, linear background of quasi-static polarisation loops)."], "ground_state": {"method": "r²SCAN", "program": "dft", "energy_above_hull_meV_per_atom": 5, "magnetic_order": "antiferromagnetic"}, "notes_on_the_results": {"notes": ["Of the 7.53 that the ions add to the mean permittivity, 1.83 comes from the vibration at 146 cm⁻¹ (kinetic energy 60% Cu, 20% O and 17% V), 1.26 from that at 631 cm⁻¹ (67% O and 32% V) and 1.17 from that at 328 cm⁻¹ (88% Li). The polar vibrations' mean frequency, weighted by what each adds and taken over inverse squares, is 234 cm⁻¹.", "The lowest optical vibration's kinetic energy is 97% Cu, and the highest one's 86% O and 14% V.", "Where the gap without exact exchange is narrow or closed, as it is here, HSE06's electronic permittivity can be far off.", "The structure's symmetry forbids piezoelectricity.", "For comparison, the crystal was relaxed again and calculated wholly in PBEsol, with a U of 7 eV on Cu and 2.4 eV on V. Its volume there is 0.1% larger. Its gap on the k-mesh is then 1.72 eV. That gives a mean electronic permittivity of 5.06 and a static one of 13.1, with the lowest vibration at 102 cm⁻¹. That relaxation, and any run in PBEsol with phonons or Berry phases, count in this record's times, but not in its values.", "The remaining notes are on the crystal's structure and ground state.", "Learned potentials relaxed some other structures of this formula and put them higher, and DFT didn't calculate them, so one may still be lower.", "Without a U, the gap in r²SCAN of a compound with moments on an open d shell can be several times too narrow."]}, "run_times": {"this_property": ["r²SCAN finite-difference Γ-point phonons with their ground state (28 atoms, 100 k-points, spin-polarised): 3.3 h on 16 vCPUs (Intel Xeon).", "r²SCAN single point with Berry-phase polarisation, 51 runs (28 atoms, 7×7×7 k-mesh, spin-polarised): 4.1 to 15 min each on 16 vCPUs, summing to 7.3 h.", "HSE06 single point (28 atoms, 30 k-points, spin-polarised): 95 s on 16 vCPUs (Intel Xeon).", "HSE06 DFPT permittivity and Born charges with their ground state (28 atoms, 30 k-points, spin-polarised): 34 min on 32 vCPUs (AMD EPYC).", "PBEsol+U single point, 2 runs (28 atoms, 32 k-points, spin-polarised): 26 to 27 s each on 4 vCPUs (AMD EPYC).", "PBEsol+U single point (28 atoms, 160 k-points, spin-polarised): 18 s on 16 vCPUs (AMD EPYC).", "PBEsol+U search for the lowest filling of the orbitals (28 atoms, 15 k-points, spin-polarised, light settings): 37 s on 4 vCPUs (AMD EPYC).", "PBEsol+U relaxation (28 atoms, 32 k-points, spin-polarised, 6 steps): 13 s on 16 vCPUs (AMD EPYC).", "PBEsol+U single point with band energies, 2 runs (28 atoms, 160 k-points, spin-polarised): 60 s (bands at 25 k-points) and 61 s (bands at 80 k-points) on 16 vCPUs (Intel Xeon).", "PBEsol+U DFPT Γ-point phonons, permittivity and Born charges with their ground state (28 atoms, 64 k-points, 64-point k-mesh for the field's response in a reduced basis, spin-polarised): 3.6 h on 16 vCPUs (Intel Xeon).", "Together these used 246 vCPU-hours."]}}